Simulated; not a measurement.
{"formula": "Ga2Nb3S6", "space_group": "R32", "property": "one free layer's structure and bands, and the energy to peel it off the crystal", "method": {"name": "r²SCAN+rVV10", "program": "dft", "known_error": "In our tests its exfoliation energies lay within the wide scatter of measurements for three crystals and 35% under the one measurement for a fourth, and of gapless layers only graphene has been compared, whose work function it put 0.3 eV too low."}, "notes": ["The layer's values leave out spin–orbit coupling.", "The layer was relaxed with about 14 Å of vacuum between its images, keeping its symmetry, and wasn't tested for distortions or unstable vibrations. Its cell is converged to about 0.3% by its stress, with any steps made between relaxations in fixed cells.", "The space group and the ground state are the bulk crystal's, as are the sizes of the errors in the later notes, though their warnings about the method hold for the layer too."], "caution": "Some of these results are doubtful; see the notes after them.", "structure": {"free_layer": {"layer_group_in_its_standard_setting": "p-62m", "cell": {"a": 5.784, "b": 5.784, "gamma": 120.0}, "columns": ["element", "x", "y", "height_Å"], "atoms": [["Ga", 0.0, 0.0, -3.296], ["Ga", 0.0, 0.0, 3.296], ["Nb", 0.0, 0.0, 0.0], ["Nb", 0.3333, 0.6667, 0.0], ["Nb", 0.6667, 0.3333, 0.0], ["S", 0.0, 0.335, -1.563], ["S", 0.335, 0.0, -1.563], ["S", 0.665, 0.665, -1.563], ["S", 0.0, 0.335, 1.563], ["S", 0.335, 0.0, 1.563], ["S", 0.665, 0.665, 1.563]], "relaxed_in": "r²SCAN+rVV10"}, "bulk_crystal": {"cell": {"a": 5.784, "c": 23.372}, "sites": [["Ga", "6c", 0, 0, 0.1431], ["Nb", "3a", 0, 0, 0], ["Nb", "6c", 0, 0, 0.3333], ["S", "18f", 0.0001, 0.3347, 0.0669]], "relaxed_in": "r²SCAN+rVV10", "starting_structure": "a calculated one, made by putting other elements into a structure from the Materials Project or the Crystallography Open Database and relaxing it with the learned potential PET-OMat"}}, "values": {"exfoliation_energy_meV_per_Å2": 22.9, "exfoliation_energy_meV_per_atom": 60, "layer_band_gap_eV": 0.0, "layer_states_at_fermi_level_per_eV_per_atom": 0.24, "layer_work_function_eV": 4.76, "layer_magnetic_order": "none", "layer_thickness_between_outermost_nuclei_Å": 6.59, "layer_strain_when_freed_percent": 0.0, "layer_spacing_in_the_crystal_Å": 7.79, "shortest_contact_between_layers_Å": 3.47}, "ground_state": {"method": "r²SCAN+rVV10", "program": "dft", "energy_above_hull_meV_per_atom": 88, "magnetic_order": "none"}, "notes_on_the_results": {"notes": ["The shortest contact between the crystal's layers is Ga–S, which may be partly a chemical bond, unlike those in the van der Waals crystals of our tests."]}, "run_times": {"this_property": ["r²SCAN+rVV10 single point, 4 runs (11 atoms): from 12 s (100 k-points, spin-polarised, cell with vacuum) to 39 s (900 k-points) on 16 vCPUs (AMD EPYC), summing to 87 s.", "r²SCAN+rVV10 single point, 2 runs (11 atoms, 100 k-points, cell with vacuum): 15 to 18 s each on 4 vCPUs (AMD EPYC).", "r²SCAN+rVV10 relaxation in a fixed cell, 2 runs (11 atoms, 100 k-points, cell with vacuum, 4 steps): 10 to 11 s each on 16 vCPUs (AMD EPYC).", "r²SCAN+rVV10 single point with band energies (11 atoms, 100 k-points, bands at 57 k-points, cell with vacuum): 15 s on 16 vCPUs (AMD EPYC).", "Together these used 35 vCPU-minutes."]}}